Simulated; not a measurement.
{"formula": "Cs2Ce2YS6", "space_group": "C2/m", "property": "relaxed structure and formation energy", "method": {"name": "r²SCAN+rVV10", "program": "dft", "known_error": "On compounds with a large volume per atom in our tests, it missed measured formation enthalpies by 0.06 eV per atom and volumes by 1.7% on average. Its competing phases and elements may have used any of our builds. Put on one zero, their energies agreed within 0.13 meV per atom in nine of ten, but about one magnetic run in fifty ended in another state."}, "notes": ["A learned potential took the relaxation's first steps, and DFT finished it. No distortion of lower symmetry was looked for, except any that an order of spins or orbitals brings, so the crystal may be unstable against one.", "The hull is built from a list of measured and predicted phases of these elements, in the same method. Most of those were relaxed by a learned potential and then loosely by DFT, which in a few left the potential's cell as it was.", "In our tests the cohesive energies of 22 transition metals missed by 0.4 eV per atom on average, and a compound carries its elements' errors in proportion.", "The states at the Fermi level are averaged over about 0.1 eV.", "A label such as S1 counts that element's sites, in the structure's order.", "The formation energy is relative to bcc Cs, fcc Ce, hcp Y (ferromagnetic in r²SCAN+rVV10, unlike the real metal; the moments lower that metal by about 40 meV per Y atom) and orthorhombic S₈.", "Our list of phases has no other structure of this formula, so none was compared.", "r²SCAN leaves the 4f electron of trivalent Ce at the Fermi level, which can make an insulator a metal. A partly filled 4f shell has several states in r²SCAN, and a calculation can end in one that is up to 0.1 eV per atom above the lowest.", "r²SCAN+rVV10 can give a metal moments that are too large, or that the real one lacks, and can choose the wrong order.", "The moment on Ce is the spin alone, without the orbital moment, which opposes the spin and is usually larger."], "caution": "Some of these results are doubtful; see the notes after them.", "values": {"formation_energy_eV_per_atom": -2.125, "energy_above_hull_meV_per_atom": 16, "cohesive_energy_eV_per_atom": 5.13, "band_gap_eV": 0.0, "states_at_fermi_level_per_eV_per_atom": 0.95, "unenhanced_sommerfeld_coefficient_mJ_per_K2_per_mol_of_atoms": 2.24, "density_g_per_cm3": 3.87, "volume_Å3_per_atom": 32.26, "magnetic_order": "ferromagnetic", "kind_of_order_is_decided_in_this_method": false, "net_moment_μB_per_formula_unit": 1.0, "dimensions_of_bonding": 3, "is_polar": false, "nearest_neighbours_Å": {"Y–S": 2.75, "Ce–S": 2.78, "Cs–S": 3.51}, "neighbours": {"Cs": "6 S (4 at 3.51 and 2 at 3.54 Å)", "Ce": "6 S (2 at 2.78 and 4 at 2.79 Å) [CeS₆ octahedron, angles 84 to 96°]", "Y": "6 S (2 at 2.75 and 4 at 2.76 Å) [YS₆ octahedron, angles 85 to 95°]", "S1": "1 Y at 2.75 Å, 2 Ce at 2.79 Å and 2 Cs at 3.51 Å", "S2": "1 Y at 2.76 Å, 2 Ce at 2.78 and 2.79 Å and 2 Cs at 3.51 and 3.54 Å"}, "lowest_mixture_of_other_formulas": [{"formula": "CsYS2", "space_group": "P6_3/mmc", "share_of_atoms": 0.364, "formation_energy_eV_per_atom": -2.181, "structure_is_by_analogy": true}, {"formula": "CsCeS2", "space_group": "P6_3/mmc", "share_of_atoms": 0.312, "formation_energy_eV_per_atom": -2.132, "structure_is_by_analogy": true}, {"formula": "Ce3S5", "space_group": "Pnma", "share_of_atoms": 0.208, "formation_energy_eV_per_atom": -2.321, "structure_is_by_analogy": true}, {"formula": "CsCe2S6", "space_group": "Amm2", "share_of_atoms": 0.117, "formation_energy_eV_per_atom": -1.72, "structure_is_by_analogy": true}], "energy_above_that_mixture_meV_per_atom": 16}, "structure": {"cell": {"a": 7.103, "b": 12.276, "c": 8.471, "beta": 106.11}, "sites": [["Cs", "4g", 0, 0.1666, 0], ["Ce", "4h", 0, 0.3339, 0.5], ["Y", "2c", 0, 0, 0.5], ["S", "4i", 0.2688, 0, 0.3208], ["S", "8j", 0.224, 0.1659, 0.6791]], "relaxed_in": "r²SCAN+rVV10", "before_relaxation": {"source": "a calculated one from the Alexandria database", "space_group": "C2/m", "cell": {"a": 7.163, "b": 12.384, "c": 8.545, "beta": 106.05}, "sites": [["Cs", "4g", 0, 0.1663, 0], ["Ce", "4h", 0, 0.334, 0.5], ["Y", "2c", 0, 0, 0.5], ["S", "4i", 0.2699, 0, 0.3233], ["S", "8j", 0.223, 0.1665, 0.6766]]}}, "notes_on_the_results": {"notes": ["Through its 6 S, Ce shares edges with 3 Ce and 3 Y. Through its 6 S, Y shares edges with 6 Ce. That count leaves out Cs.", "The relaxed crystal is itself among the listed phases, one from Alexandria.", "The magnetic order is undecided, since the lowest states are too close to rank with confidence.", "Any gap is under 0.05 eV. Its Fermi level lies less than 0.1 eV above a gap of about 1.3 eV, with 1 electron between them for every 11 atoms, and less than 0.1 eV below a gap of about 0.6 eV, with 1 hole between them for every 11 atoms."]}, "run_times": {"relaxation_and_ground_state": ["The learned potential PET-MAD, first guess at the structure, which DFT may not use (11 atoms): 16 s on 4 vCPUs (AMD EPYC).", "r²SCAN+rVV10 single point (11 atoms, 24 k-points, spin-polarised): 31 s on 4 vCPUs (Intel Xeon).", "r²SCAN+rVV10 single point, 19 runs: from 16 s (11 atoms, 180 k-points, spin-polarised, light settings) to 88 s (22 atoms, 90 k-points, spin-polarised, light settings) on 16 vCPUs (Intel Xeon), summing to 14 min.", "r²SCAN+rVV10 relaxation (11 atoms, 108 k-points, spin-polarised, 4 steps): 31 s on 16 vCPUs (Intel Xeon).", "r²SCAN+rVV10 single point with band energies, 2 runs (11 atoms, 294 k-points, spin-polarised): 43 s (bands at 55 k-points) and 86 s (bands at 219 k-points) on 16 vCPUs (Intel Xeon).", "Together these used 4.6 vCPU-hours."]}}